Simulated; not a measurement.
{"formula": "Ti4NbN", "space_group": "C2/c", "property": "relaxed structure and formation energy", "method": {"name": "r²SCAN", "program": "dft", "known_error": "On alloys and other crystals with few anions or none in our tests, it missed measured formation enthalpies by 0.05 eV per atom and volumes by 1.5% on average. Its competing phases and elements may have used any of our builds. Put on one zero, their energies agreed within 0.13 meV per atom in nine of ten, but about one magnetic run in fifty ended in another state."}, "notes": ["A learned potential took the relaxation's first steps, and DFT finished it. No distortion of lower symmetry was looked for, except any that an order of spins or orbitals brings, so the crystal may be unstable against one.", "The hull is built from a list of measured and predicted phases of these elements, in the same method. Most of those were relaxed by a learned potential and then loosely by DFT, which in a few left the potential's cell as it was.", "In our tests the cohesive energies of 22 transition metals missed by 0.4 eV per atom on average, and a compound carries its elements' errors in proportion.", "The states at the Fermi level are averaged over about 0.1 eV.", "A label such as Ti1 counts that element's sites, in the structure's order.", "The formation energy is relative to ω-Ti (lower in r²SCAN than its usual form), bcc Nb and N₂ molecules.", "Our list of phases has no other structure of this formula, so none was compared."], "values": {"formation_energy_eV_per_atom": -0.669, "energy_above_hull_meV_per_atom": 60, "cohesive_energy_eV_per_atom": 5.66, "band_gap_eV": 0.0, "states_at_fermi_level_per_eV_per_atom": 0.74, "unenhanced_sommerfeld_coefficient_mJ_per_K2_per_mol_of_atoms": 1.74, "density_g_per_cm3": 5.42, "volume_Å3_per_atom": 15.23, "magnetic_order": "none", "dimensions_of_bonding": 3, "is_polar": false, "nearest_neighbours_Å": {"Ti–N": 2.01, "Ti–Nb": 2.73}, "neighbours": {"Ti1": "1 N at 2.12 Å, 8 Ti at 2.88 to 3.00 Å and 3 Nb (1 at 2.95, 1 at 3.06 and 1 at 3.12 Å)", "Ti2": "2 N at 2.01 and 2.02 Å (137° apart), 2 Nb at 2.73 and 3.39 Å and 10 Ti (9 at 2.81 to 2.97 and 1 at 3.43 Å)", "Nb": "10 Ti at 2.73 to 3.39 Å and 2 Nb at 2.86 Å", "N": "6 Ti (2 at 2.01, 2 at 2.02 and 2 at 2.12 Å) [NTi₆ octahedron]"}, "lowest_mixture_of_other_formulas": [{"formula": "Ti2N", "space_group": "P4_2/mnm", "share_of_atoms": 0.5, "formation_energy_eV_per_atom": -1.458, "structure_is_from": "the Materials Project"}, {"formula": "Ti", "share_of_atoms": 0.333}, {"formula": "Nb", "share_of_atoms": 0.167}], "energy_above_that_mixture_meV_per_atom": 60}, "structure": {"cell": {"a": 13.322, "b": 4.87, "c": 5.698, "beta": 98.61}, "sites": [["Ti", "8f", 0.1085, 0.0438, 0.9663], ["Ti", "8f", 0.1985, 0.4529, 0.6977], ["Nb", "4e", 0, 0.4701, 0.25], ["N", "4c", 0.25, 0.25, 0]], "relaxed_in": "r²SCAN", "before_relaxation": {"source": "a calculated one from the Alexandria database", "space_group": "C2/c", "cell": {"a": 13.387, "b": 4.886, "c": 5.715, "beta": 99.78}, "sites": [["Ti", "8f", 0.1082, 0.0419, 0.9604], ["Ti", "8f", 0.1981, 0.4524, 0.6942], ["Nb", "4e", 0, 0.4668, 0.25], ["N", "4c", 0.25, 0.25, 0]]}}, "notes_on_the_results": {"notes": ["No lower state came from starting with parallel or opposed spins."]}, "run_times": {"relaxation_and_ground_state": ["The learned potential PET-MAD, first guess at the structure, which DFT may not use (12 atoms): 13 s on 4 vCPUs (AMD EPYC).", "r²SCAN single point, 2 runs (12 atoms): 15 s (192 k-points, light settings) and 18 s (50 k-points, spin-polarised) on 4 vCPUs (AMD EPYC).", "r²SCAN single point, 9 runs: from 10 s (12 atoms, 192 k-points, spin-polarised, light settings) to 22 s (24 atoms, 96 k-points, spin-polarised, light settings) on 16 vCPUs (AMD EPYC), summing to 2.4 min.", "r²SCAN relaxation (12 atoms, 243 k-points, 10 steps): 23 s on 16 vCPUs (AMD EPYC).", "r²SCAN single point with band energies (12 atoms, 240 k-points, bands at 341 k-points): 19 s on 16 vCPUs (AMD EPYC).", "Together these used 52 vCPU-minutes."]}}